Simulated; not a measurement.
{"formula": "Pt4Cu15Au", "space_group": "P4/mmm", "property": "Bader charges", "method": {"name": "r²SCAN, with Bader's analysis of the density", "program": "our DFT code", "known_error": "In our tests on over 100 crystals, our DFT code's and VASP's mean charges of an element differed by 0.01 e in the median, and by about 0.3 e at most, in perchlorates, where our DFT code's match a calculation with all the electrons."}, "notes": ["A Bader charge is not an oxidation state: in a salt it's usually smaller, and in an alloy it also counts how the atoms share the space.", "Our own script averages the atoms' charges, and gives any maximum of the density on a bond between two like atoms of a non-metal or metalloid to those atoms.", "Electrons between the atoms, as in an electride, count as an atom's unless the density has a maximum there.", "The values leave out spin–orbit coupling."], "values": {"mean_charges_e": {"Pt": -0.69, "Cu": 0.22, "Au": -0.57}, "mean_basin_volumes_Å3": {"Pt": 17.7, "Cu": 10.9, "Au": 17.9}}, "structure": {"cell": {"a": 3.696, "c": 18.44}, "sites": [["Pt", "2g", 0, 0, 0.2016], ["Pt", "2g", 0, 0, 0.4005], ["Cu", "1c", 0.5, 0.5, 0], ["Cu", "2e", 0, 0.5, 0.5], ["Cu", "2h", 0.5, 0.5, 0.2019], ["Cu", "2h", 0.5, 0.5, 0.4007], ["Cu", "4i", 0, 0.5, 0.1027], ["Cu", "4i", 0, 0.5, 0.3012], ["Au", "1a", 0, 0, 0]], "relaxed_in": "r²SCAN", "starting_structure": "a calculated one from the Alexandria database"}, "ground_state": {"method": "r²SCAN", "program": "our DFT code", "energy_above_hull_meV_per_atom": 1, "magnetic_order": "none"}, "run_times": {"this_property": ["Our DFT code, r²SCAN single point with Bader charges (20 atoms, 900 k-points): 1.9 min on 16 vCPUs (Intel Xeon)."]}}